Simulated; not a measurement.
{"formula": "FeCoRh6", "space_group": "P4/mmm", "property": "electric field gradients and quadrupole couplings", "method": {"name": "r²SCAN", "program": "dft", "known_error": "In our tests on 74 crystals, none a known magnet or with a U, 83 quadrupole couplings lay typically 10% from the measured ones, but small ones can be far off, and in four salts with nearly degenerate d orbitals Fe's Mössbauer splittings were mostly 1.6 to 3 times too large."}, "notes": ["The gradients are for atoms at rest. Vzz is the tensor's principal value of largest size. A coupling is the size of eQVzz/h, for the isotope's tabulated quadrupole moment Q (Stone, IAEA, INDC(NDS)-0833, 2021). A site's number counts its element's sites in the structure's order.", "The gradients are those of the magnetic state, whose order, uneven filling of the orbitals or slight distortion can give a site a gradient or an asymmetry that the structure's symmetry forbids. Where it makes a site's atoms differ, the largest is given. An NQR line leaves out the hyperfine field of that order, which would split it.", "The remaining notes are on the crystal's structure and ground state.", "r²SCAN puts the magnetic metals Cr, Fe and Co too low in energy beside many of their compounds, so one that has been made can seem unstable, most of all where that element is among its competing phases.", "r²SCAN can give a metal moments that are too large, or that the real one lacks, and can choose the wrong order."], "caution": "Some of these results are doubtful; see the notes after them.", "structure": {"cell": {"a": 3.768, "c": 7.544}, "sites": [["Fe", "1a", 0, 0, 0], ["Co", "1b", 0, 0, 0.5], ["Rh", "1c", 0.5, 0.5, 0], ["Rh", "1d", 0.5, 0.5, 0.5], ["Rh", "4i", 0, 0.5, 0.2527]], "relaxed_in": "r²SCAN", "starting_structure": "a calculated one from the Alexandria database"}, "values": {"sites": {"Fe": {"Vzz_1e21_V_per_m2": -0.61, "asymmetry": 0.0}, "Co": {"Vzz_1e21_V_per_m2": 0.99, "asymmetry": 0.0, "Vzz_axis": "along c", "isotope": "59Co", "quadrupole_coupling_size_MHz": 10.0, "highest_NQR_line_MHz": 2.15}, "Rh1": {"Vzz_1e21_V_per_m2": null}, "Rh2": {"Vzz_1e21_V_per_m2": 1.64, "asymmetry": 0.0}, "Rh3": {"Vzz_1e21_V_per_m2": 0.93, "asymmetry": 0.24}}}, "ground_state": {"method": "r²SCAN", "program": "dft", "energy_above_hull_meV_per_atom": 29, "magnetic_order": "ferromagnetic"}, "notes_on_the_results": {"notes": ["In 10²¹ V/m², Vzz comes out as −0.04 (asymmetry 0.00) at Rh1. That isn't given as a value, since it changes much with the k-points.", "By Löwdin's projections, Co's d orbitals hold 7.53 electrons, and dxy + dx²−y² − (dxz + dyz)/2 − dz² is +0.03, with z along the axis of Vzz. These counts move charge from anions to cations, so they compare only between sites with like neighbours, and to about 0.03 electron. A positive imbalance makes Vzz more positive, but uneven p orbitals, which aren't counted, often outweigh it.", "At Fe, Rh2 and Rh3, a coarser mesh of k-points may change the gradient by up to a quarter, or by 0.04 × 10²¹ V/m² where it is small."]}, "run_times": {"this_property": ["r²SCAN single point with electric field gradients, 2 runs (8 atoms, spin-polarised): 62 s (1,728 k-points) and 3.1 min (3,584 k-points) on 16 vCPUs (Intel Xeon).", "r²SCAN single point (8 atoms, 800 k-points, spin-polarised): 2.6 min on 4 vCPUs (Intel Xeon).", "Together these used 77 vCPU-minutes."]}}